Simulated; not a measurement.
{"conductor": "Pt (fcc)", "space_group": "Fm-3m (225)", "shape": "a free-standing wire along [110]", "atoms_in_the_bare_cut's_repeat": "Pt14", "nominal_diameter_nm_at_PBEsol's_lattice": 0.98, "series": ["The wires of Pt (fcc) along [110]"], "about": "The ballistic conductance counts the channels that are open along the current, with the atoms at rest. It's the most that this perfect periodic structure could pass, with ideal contacts, and isn't a resistivity: a real line conducts far less once it's longer than a mean free path, and roughness can scatter its surface's states most.", "method": "Plane-wave PAW DFT in VASP, in PBEsol, r²SCAN, RPBE and PBEsol+SOC, at 450 eV, with the datasets Pt, about 11 Å of vacuum and no dipole correction. The structure is PBEsol's, and in r²SCAN and RPBE it's scaled evenly to that method's own bulk volume, without being relaxed again. PBEsol+SOC adds spin–orbit coupling to PBEsol's converged potential, without further self-consistency. The self-consistent run, which gives the work function, has a Gaussian smearing of 0.06 eV, and k-points that span 60 Å or more. In its fixed potential we took the bands and their slopes at 69 k-points in PBEsol, on a mesh that is 3 times as fine near the Fermi level. Our own script then continued each level linearly across its cell of that mesh, found the chemical potential at 300 K, and averaged the number of open channels over the electrons' energies. The bulk's values are calculated likewise, along the same direction. The nominal diameter and cross-section are those of a cylinder that holds the conductor's atoms at the bulk's mean volume for an atom. The excess energy is at 0 K, over as much of the bulk crystal as its atoms make. 1 fΩ m² is 10⁻¹⁵ Ω m², and one quantum is 77.5 µS.", "structure_found_by": "Of the round cuts of about this diameter through the crystal, we took the one that breaks the fewest bonds for its girth, by a count of bonds and not by DFT. It keeps PBEsol's bulk lattice along its axis, in the shortest repeat. PBEsol relaxed all its atoms, both as cut and from a shaken start with no symmetry. The shaken one ended no lower, to within 6 meV, so PBEsol then relaxed the other. Longer repeats and other packings weren't searched, so it needn't be the lowest form, and a real wire might reconstruct or break up. PBEsol's relaxation has 0.1 eV of smearing, and k-points that span 40 Å or more. With those it also tried a start with parallel moments and one with mixed signs. No moment of 0.1 μB stayed that lowers the cell by 3 meV, so the final runs start with no spin. PBEsol was also searched again with its final run's settings, from parallel and mixed moments, and the lowest settled state is taken if it's over 3 meV lower, in that method alone and with no further relaxation.", "tests": "Our sums gave free electrons' exact conductance within 1% in one, two and three dimensions, but they can miscount at a node or a small gap, usually upwards, unless the mesh there is very fine. Several metals' bulk conductances are within about 1% of those that a second code, our DFT code, gave by another method, and CoSi's and CuAl2's within 3%. A finer mesh moved most tested bulks' by at most about 1%. In six wires, of Cu, Ru, Mo, NiAl, CoSi and NbAs, a cutoff of 600 eV, 5 Å more vacuum or denser k-points in the self-consistent run moved r²SCAN's conductance by at most 1.3%, its excess energy by 0.2% and its work function by 0.09 eV (2%). Two other settings matter more. ", "lab_check": "The conductance hasn't been checked against measurements. The work functions missed our check, on 24 clean faces of ten elements, in films of 1.5 nm or more, against Derry, Kern and Worth's recommended values (as arXiv:1902.07811 quotes them). On average r²SCAN's were 0.28 eV (5.9%) off, PBEsol's 0.20 eV (4.2%) and RPBE's 0.41 eV (8.7%), mostly too low, where our mark was 5%. Their changes between faces were 38 to 43% off, against a mark of 35%, though about 89% had the right sign.", "results": {"PBEsol": {"ballistic_conductance_along": {"[110]": {"in_quanta_of_2e2_over_h": 12.9, "per_area_of_the_cross_section_per_fOhm_m2": 1.32, "the_bulk's_per_fOhm_m2": 2.14, "over_the_bulk's": 0.617, "quanta_with_the_chemical_potential_shifted_by_eV": {"-0.2": 14.5, "-0.1": 13.1, "+0.1": 13.4, "+0.2": 13.2}, "conductivity_over_the_bulk's_if_all_states_had_one_lifetime": 0.51}}, "density_of_states_at_the_chemical_potential_per_eV_and_atom_of_the_conductor": 1.23, "the_bulk's_density_of_states": 2.0, "work_function_eV": 5.59, "excess_energy_eV_per_atom": 0.822, "excess_energy_per_nominal_surface_J_m2": 2.15}, "r²SCAN": {"lengths_scaled_by": 1.0068, "ballistic_conductance_along": {"[110]": {"in_quanta_of_2e2_over_h": 12.8, "per_area_of_the_cross_section_per_fOhm_m2": 1.29, "the_bulk's_per_fOhm_m2": 2.03, "over_the_bulk's": 0.633, "quanta_with_the_chemical_potential_shifted_by_eV": {"-0.2": 14.4, "-0.1": 12.6, "+0.1": 12.8, "+0.2": 12.0}, "conductivity_over_the_bulk's_if_all_states_had_one_lifetime": 0.523}}, "density_of_states_at_the_chemical_potential_per_eV_and_atom_of_the_conductor": 1.13, "the_bulk's_density_of_states": 1.97, "work_function_eV": 5.54, "excess_energy_eV_per_atom": 0.759, "excess_energy_per_nominal_surface_J_m2": 1.96}, "RPBE": {"lengths_scaled_by": 1.0189, "ballistic_conductance_along": {"[110]": {"in_quanta_of_2e2_over_h": 12.9, "per_area_of_the_cross_section_per_fOhm_m2": 1.27, "the_bulk's_per_fOhm_m2": 2.01, "over_the_bulk's": 0.631, "quanta_with_the_chemical_potential_shifted_by_eV": {"-0.2": 15.1, "-0.1": 13.1, "+0.1": 12.9, "+0.2": 12.5}, "conductivity_over_the_bulk's_if_all_states_had_one_lifetime": 0.505}}, "density_of_states_at_the_chemical_potential_per_eV_and_atom_of_the_conductor": 1.42, "the_bulk's_density_of_states": 2.21, "work_function_eV": 5.35, "excess_energy_eV_per_atom": 0.595, "excess_energy_per_nominal_surface_J_m2": 1.5}, "PBEsol+SOC": {"ballistic_conductance_along": {"[110]": {"in_quanta_of_2e2_over_h": 12.9, "per_area_of_the_cross_section_per_fOhm_m2": 1.32, "the_bulk's_per_fOhm_m2": 1.76, "over_the_bulk's": 0.749, "quanta_with_the_chemical_potential_shifted_by_eV": {"-0.2": 12.4, "-0.1": 13.0, "+0.1": 13.0, "+0.2": 12.8}, "conductivity_over_the_bulk's_if_all_states_had_one_lifetime": 0.519}}, "density_of_states_at_the_chemical_potential_per_eV_and_atom_of_the_conductor": 1.94, "the_bulk's_density_of_states": 1.74}}, "agreement_on_the_conductance_per_area": {"[110]": {"range_across_methods_as_percent_of_their_mean": 4, "it_is": "below the bulk's in every method"}}, "inside_the_wire": {"about": "In PBEsol. The shares of the conductance along [110] weigh each state by its projections on the atoms' spheres, which favour d orbitals.", "a_bond_joins_atoms_of_the_ideal_cut_within_A": 3.32, "percent_of_the_bulk's_bonds_lost": 25, "mean_change_in_a_bond's_length_percent": -1.4, "widest_distance_across_between_nuclei_A": 8.0, "percent_of_atoms_that_lost_a_bond": 71, "percent_of_the_conductance_on_those": 67}, "structure_in_PBEsol": {"repeat_A": [[2.7698, 0.0, 0.0]], "currents'_directions": {"[110]": [1.0, 0.0, 0.0]}, "atoms_A": [["Pt", 0.0, 5.603, 7.257], ["Pt", 1.385, 6.365, 9.446], ["Pt", 0.0, 4.047, 9.457], ["Pt", 1.385, 3.285, 7.269], ["Pt", 1.385, 8.103, 7.149], ["Pt", 1.385, 4.871, 4.864], ["Pt", 0.0, 7.13, 5.098], ["Pt", 0.0, 8.634, 9.362], ["Pt", 1.385, 4.779, 11.85], ["Pt", 1.385, 1.547, 9.565], ["Pt", 0.0, 2.608, 5.102], ["Pt", 0.0, 7.042, 11.613], ["Pt", 0.0, 1.016, 7.352], ["Pt", 0.0, 2.52, 11.617]]}, "run_times": ["PBEsol relaxation of a bulk crystal, in VASP, 2 runs (1 atoms): 8 to 11 s each on 16 vCPUs (AMD EPYC).", "PBEsol bands of a bulk crystal, in VASP (1 atoms): 111 s on 16 vCPUs (AMD EPYC).", "r²SCAN relaxation of a bulk crystal, in VASP, 2 runs (1 atoms): 14 to 28 s each on 16 vCPUs (AMD EPYC).", "r²SCAN bands of a bulk crystal, in VASP (1 atoms): 319 s on 16 vCPUs (AMD EPYC).", "RPBE relaxation of a bulk crystal, in VASP, 2 runs (1 atoms): 6 to 22 s each on 16 vCPUs (AMD EPYC).", "RPBE bands of a bulk crystal, in VASP (1 atoms): 39 s on 16 vCPUs (AMD EPYC).", "PBEsol bands with spin–orbit coupling of a bulk crystal, in VASP (1 atoms): 564 s on 16 vCPUs (AMD EPYC).", "PBEsol relaxation of a wire, in VASP, 3 runs (14 atoms): 39 to 229 s each on 32 vCPUs (AMD EPYC, Intel Xeon).", "PBEsol single point of a wire, in VASP, 4 runs (14 atoms): 80 to 326 s each on 32 vCPUs (AMD EPYC, Intel Xeon).", "PBEsol bands of a wire, in VASP (14 atoms): 471 s on 32 vCPUs (AMD EPYC).", "PBEsol single point of a bulk crystal, in VASP (1 atoms): 15 s on 16 vCPUs (Intel Xeon).", "r²SCAN bands of a wire, in VASP (14 atoms): 727 s on 32 vCPUs (AMD EPYC).", "r²SCAN single point of a bulk crystal, in VASP (1 atoms): 51 s on 16 vCPUs (AMD EPYC).", "RPBE bands of a wire, in VASP (14 atoms): 375 s on 32 vCPUs (AMD EPYC).", "RPBE single point of a bulk crystal, in VASP (1 atoms): 38 s on 16 vCPUs (AMD EPYC).", "PBEsol bands with spin–orbit coupling of a wire, in VASP (14 atoms): 1,312 s on 32 vCPUs (Intel Xeon)."]}